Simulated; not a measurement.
{"formula": "Cs2AgInCl6", "space_group": "Fm-3m", "property": "an insulator's quasiparticle gap, as photoemission measures it", "method": {"name": "G₀W₀, starting from the crystal as relaxed in r²SCAN+rVV10", "program": "dft", "settings": {"start": "HSE06"}, "as_run": ["G₀W₀ from HSE06, by the DFT code, on the structure that r²SCAN+rVV10 relaxed in the DFT code, with the screening's full dependence on frequency and without spin–orbit coupling or phonons."], "by_quantity": ["band gap, least direct gap: G₀W₀ from HSE06"], "in_general": "One step of many-body perturbation theory corrects a starting functional's band edges for screened exchange and correlation. Excitons, phonons and spin–orbit coupling, which usually lower absorption edges, are left out. Started from r²SCAN it averaged 0.1 eV above 24 simple solids' measured gaps, and started from HSE06 0.3, scattering by 0.2. Those tests extrapolated the basis, where this calculation takes the DFT code's correction for it, and their errors needn't hold where compact d or f levels form a band edge. The DFT code calculates the quasiparticle levels. Our own scripts extrapolate them in k-points, apply the DFT code's correction for the incomplete basis, interpolate the corrections onto the crystal's denser bands, and for heavy atoms may estimate spin–orbit coupling from its effect in r²SCAN."}, "notes": ["G₀W₀ from HSE06, by the DFT code, on the structure that r²SCAN+rVV10 relaxed in the DFT code, with the screening's full dependence on frequency and without spin–orbit coupling or phonons."], "caution": "Some of these results are doubtful; see the notes after them.", "structure": {"cell": {"a": 10.423}, "sites": [["Cs", "8c", 0.25, 0.25, 0.25], ["Ag", "4a", 0, 0, 0], ["In", "4b", 0.5, 0.5, 0.5], ["Cl", "24e", 0.2576, 0, 0]], "relaxed_in": "r²SCAN+rVV10", "starting_structure": "a measured one from the Crystallography Open Database"}, "values": {"band_gap_by_G₀W₀_from_HSE06_in_eV": 3.71, "least_direct_gap_by_G₀W₀_from_HSE06_in_eV": 3.71, "excess_of_the_least_direct_gap_over_the_band_gap_by_G₀W₀_from_HSE06_in_eV": 0}, "notes_on_the_results": {"notes": ["Band gap by G₀W₀: 3.71 eV, direct, at Γ. Other k-points, in another valley or along a flat band, lie so near an edge in energy that whether the gap is direct is too close to tell. Taken at face value, the valence band is 0.01 eV lower at X than at Γ.", "In HSE06, G₀W₀'s two edge states lie 2.37 eV apart. With bare exact exchange in place of HSE06's exchange and correlation they would lie 9.7 eV apart, so screening takes back 6.0 eV. The quasiparticles' weights Z are 0.80 at the top and 0.84 at the bottom.", "Convergence: 16 k-points, with the screening and the empty bands cut off at 100 eV, give an unconverged 3.24 eV between the final edge states. Extrapolating the mesh, from 8 and 16 points, changes that by −0.04 eV. The DFT code's own correction for the incomplete basis, taken from two further runs on that finer mesh, one without it and one with it and with the program's own choice of bands and screening cutoff, changes those states' separation by +0.52 eV. The numerical error is about ±0.25 eV, mostly from the basis. That error's share from the basis isn't measured for this crystal, but is taken as 40% of the correction, and at least 0.25 eV.", "The compact d levels of Ag converge very slowly with the basis in GW, so where they form a band edge, the gap rests on the DFT code's correction for that basis, and may be off by a few tenths of an eV. Spin–orbit coupling changes r²SCAN's gap by under 0.02 eV."], "on_the_method": {"caveats": ["The compact d levels of Ag converge very slowly with the basis in GW, so where they form a band edge, the gap rests on the DFT code's correction for that basis, and may be off by a few tenths of an eV.", "The numerical error is about ±0.25 eV, mostly from the basis. That error's share from the basis isn't measured for this crystal, but is taken as 40% of the correction, and at least 0.25 eV."], "uncertainty_of_the_calculation": {"band gap": "0.25 eV"}}}, "run_times": {"this_calculation": ["G₀W₀@HSE06 quasiparticle energies with their ground state, 2 runs (10 atoms, 689 bands, 100 eV screening cutoff): 49 s (16 k-points) and 51 s (2×2×2 k-mesh) on 4 vCPUs (Intel Xeon).", "G₀W₀@HSE06 quasiparticle energies without the basis correction, with their ground state (10 atoms, 16 k-points, 689 bands, 100 eV screening cutoff): 36 s on 4 vCPUs (AMD EPYC).", "G₀W₀@HSE06 quasiparticle energies with the basis correction, with their ground state (10 atoms, 16 k-points, 384 bands, 101 eV screening cutoff): 29 s on 4 vCPUs (AMD EPYC).", "r²SCAN+rVV10 single point with band energies (10 atoms, 3×3×3 k-mesh, bands at 1 k-point): 13 s on 4 vCPUs (AMD EPYC).", "r²SCAN single point, 2 runs (10 atoms): 6 s (3×3×3 k-mesh) and 8 s (5×5×5 k-mesh) on 4 vCPUs (Intel Xeon).", "r²SCAN single point with band energies, 2 runs (10 atoms, 3×3×3 k-mesh): 5 s (bands at 2 k-points) and 8 s (bands at 20 k-points) on 4 vCPUs.", "r²SCAN+SOC single point with band energies (10 atoms, 3×3×3 k-mesh, with a search for the band edges over many further k-points): 10 s on 16 vCPUs (Intel Xeon).", "Together these used 16 vCPU-minutes."]}}